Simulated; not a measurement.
{"molecule": "Sb(SiH3)", "what": "The cross section and rate for the ionisation of (silyl)antimony by electrons, with its polarisability, in the gas", "formula": "H3SbSi", "ligands": {"SiH3": "silyl"}, "about": "Each species is calculated as one molecule in vacuum, in its lowest form found. Molecules are chosen to fill series, and some have never been made.", "series": ["The ions of M(SiH3), in the gas", "The ions of SbX, in the gas", "The ions of Sb(SiH3)ₙ, in the gas"], "method": {"structure": "The lowest form found of the neutral, a triplet, from starts that the learned potential OrbMol-v2 proposed. It was relaxed in ωB97X-D3(BJ), in PySCF.", "cross_section": "The binary-encounter-Bethe (BEB) model of Kim and Rudd (Phys. Rev. A 50, 3954), a formula with no fitted constant, on the binding and kinetic energies of Hartree–Fock orbitals from PySCF 2.15.1. Those are in def2-TZVP. The level with the largest share (94%) of the orbital that ωB97X-D3(BJ)'s ion lacks is moved to ωB97M-V's vertical ionisation energy, as is any that lies above that, and the others keep Hartree–Fock's energies, which are often too deep. The rates depend strongly on those levels, so they're rougher than the peak. It's the total over all the ions that a collision gives, but leaves out excitation followed by autoionisation. Orbitals of like energies are listed together. Atoms beyond Ne have that basis uncontracted, and SBKJC core potentials, after Huo and Kim (Chem. Phys. Lett. 319, 576). Ionisation from those cores is left out.", "on_G₀W₀'s_levels": "The same sum, on ωB97X-D3(BJ)'s orbitals in that basis, with their binding energies from PySCF's G₀W₀ (density-fitted, by analytic continuation), and with no level moved. Each estimates a band of the photoelectron spectrum, without spin–orbit coupling, though beyond about 20 eV a real band often breaks up into satellites. Levels that DFT puts deeper than 40 eV only keep DFT's energies, and are marked so. A level's make-up is Löwdin's, in the free atoms' orbitals. Each spin has levels of its own, which only roughly stand for the ion's multiplets.", "dipole_and_polarisability": "ωB97M-V without its VV10 term, in PySCF, with all electrons in x2c-TZVPPall and diffuse functions. The polarisability is the electronic part alone, from the dipole in small static fields."}, "checks_against_measurements": ["On 13 measured peak cross sections of main-group molecules (etchants, CO2 and halides of Si, Ga, Ge and Sn), BEB on Hartree–Fock's levels is off by a mean of 1.54 Å² (20.6%), and it misses the limits that were set beforehand (20% in values, 50% in their differences, and 85% of those with the right sign). Its mean signed error is -9.8%, and its largest is 3.71 Å². Its differences between related molecules are 38% off, and 10 of the 11 that are clearly not zero have the right sign. On those 13, BEB on G₀W₀'s levels is off by 22.7%, and misses the limits too. On 7 more (alcohols, oxides of nitrogen and C2H2), which are too few to judge, the two are off by 12.5% and 20.6%, or 16.1% and 19.5% with a rough value for SiMe4.", "The rates, and the cross sections away from the peak, aren't checked.", "On 240 measured photoelectron bands up to 20 eV, of 50 small closed-shell molecules with no metal (matched in order), G₀W₀ is off by a mean of 0.24 eV (1.6%) and at most 1.0 eV, which passes the limit of 3% that was set beforehand. On 58 measured first bands of closed shells, many with heavy atoms, G₀W₀ is off by a mean of 0.15 eV (1.3%) and at most 0.5 eV, which passes the limit of 3% that was set beforehand. Radicals' aren't checked.", "On 16 measured polarisabilities (of hydrides, halides, three metallocenes and OsO4), ωB97M-V is off by a mean of 0.31 Å³ (3.6%), which passes the limit of 6% that was set beforehand, as do its trends. It had no case like this one, so this counts as unchecked."], "vertical_ionisation_energy_eV": {"ωB97M-V": 8.32, "PBE0-D3(BJ)": 8.41, "r²SCAN-D4": 8.51, "B2GP-PLYP-D3(BJ)": 8.34, "CCSD(T)": 8.38}, "Hartree–Fock_orbitals_[binding_eV,kinetic_eV,electrons]": [[9.0, 10.2, 2, "moved to the ionisation energy"], [9.4, 11.4, 1], [10.0, 11.6, 1], [13.3, 14.2, 4], [15.5, 8.9, 1], [18.2, 9.6, 1], [20.0, 7.8, 1], [21.1, 6.7, 1]], "BEB_cross_section_Å²": {"10 eV": 0.697, "12 eV": 1.84, "15 eV": 3.52, "20 eV": 5.99, "30 eV": 8.78, "50 eV": 10.0, "70 eV": 9.64, "100 eV": 8.66, "200 eV": 6.14, "500 eV": 3.3, "1000 eV": 1.93}, "its_peak": {"eV": 50, "Å²": 10.0}, "BEB_rate_coefficient_for_Maxwellian_electrons_m³_per_s": {"kT = 2 eV": {"value": 8.7e-16, "with_the_methods'_highest_and_lowest_ionisation_energies": [8e-16, 8.7e-16]}, "kT = 3 eV": {"value": 5.1e-15, "with_the_methods'_highest_and_lowest_ionisation_energies": [4.8e-15, 5.1e-15]}, "kT = 5 eV": {"value": 2.5e-14, "with_the_methods'_highest_and_lowest_ionisation_energies": [2.4e-14, 2.5e-14]}, "kT = 10 eV": {"value": 9.7e-14, "with_the_methods'_highest_and_lowest_ionisation_energies": [9.4e-14, 9.7e-14]}}, "on_G₀W₀'s_levels": {"G₀W₀_levels_[binding_eV,kinetic_eV,electrons,make-up]": [[8.7, 10.5, 2, "94% Sb 5p"], [9.4, 11.6, 1, "51% Sb 5p, 26% Si 3p"], [10.0, 11.8, 1, "52% Sb 5p, 27% Si 3p"], [12.7, 14.1, 4, "56% H 1s, 39% Si 3p"], [15.1, 9.0, 1, "63% Sb 5s"], [16.6, 9.6, 1, "38% Sb 5s, 28% H 1s"], [18.2, 7.4, 1, "47% Si 3s, 30% H 1s"], [18.7, 6.8, 1, "47% Sb 5s, 30% Si 3s"]], "BEB_cross_section_Å²": {"10 eV": 0.508, "12 eV": 1.6, "15 eV": 3.42, "20 eV": 6.08, "30 eV": 9.04, "50 eV": 10.3, "70 eV": 9.94, "100 eV": 8.92, "200 eV": 6.31, "500 eV": 3.39, "1000 eV": 1.98}, "its_peak": {"eV": 50, "Å²": 10.3}, "BEB_rate_coefficient_for_Maxwellian_electrons_m³_per_s": {"kT = 2 eV": 7.5e-16, "kT = 3 eV": 4.7e-15, "kT = 5 eV": 2.4e-14, "kT = 10 eV": 9.8e-14}, "agreement": "Its first level, at 8.68 eV, is 2% above ωB97M-V's vertical ionisation energy without its spin–orbit shift. Its peak is 3% above that on Hartree–Fock's levels, and its rate at kT = 3 eV is 8% below theirs."}, "in_ωB97M-V": {"dipole_moment_D": 0.1, "mean_polarisability_Å³": 11.4}, "atoms_in_ωB97X-D3(BJ)_Å": "Sb 0.000 0.000 0.000; Si -0.924 0.453 -2.312; H -1.255 1.892 -2.466; H 0.072 0.086 -3.351; H -2.158 -0.341 -2.543", "run_times": ["ωB97X-D3(BJ) relaxations of a neutral species, with its vibrations, and its single points in four functionals and with spin–orbit coupling, and its ions at that structure, its Hartree–Fock orbitals and its dipole in small fields, in PySCF (5 atoms): 250 s on 4 vCPUs (AMD EPYC).", "ωB97X-D3(BJ) single points of a neutral and its cation, with the neutral's Hartree–Fock orbitals and G0W0 levels, in PySCF (5 atoms): 36 s on 4 vCPUs (AMD EPYC)."]}